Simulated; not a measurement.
{"material": "amorphous Si₀.₈Nd₀.₂O₁.₉ on 4H-SiC", "family": "amorphous insulators on GaN and silicon carbide", "design": {"channel": "4H-SiC", "host": "Si", "guest": "Nd", "share": 0.2, "nitrogen": 0}, "what": "one cell of amorphous Si₀.₈Nd₀.₂O₁.₉", "formula": "Nd8O76Si32", "method": "Quenched from the melt with the learned potential PET-MAD, which also gave the vibrations, and relaxed with its cell in r²SCAN (our DFT code). The gap with vibrations is from one snapshot, so its difference from the gap at rest is noisy. A gap is at Γ. It passes over one filled level for every 20 anions, and up to as many empty ones that are spread over fewer than ten atoms. The optical permittivity is from r²SCAN in VASP.", "check_against_measurements": {"summary": "Barriers for holes were compared with 18 photoemission values from three groups, mostly of simple oxides on GaN. A change of insulator within one group's values was 0.63 eV off, against 1.03 eV for predicting no change, but among the metal oxides alone it was hardly better than predicting no change. Barriers for electrons failed the same check (1.6 eV off, no better than no change), and oxynitrides, the interface's own dipole and the other properties are unchecked.", "properties": {"barrier for holes": {"bar": "missed, with an error in a change of 0.63 eV, where 0.5 was allowed and predicting no change gives 1.03", "least_change_taken_as_resolved": "0.65 eV"}}, "failed": {"barrier for electrons": "an error in a change of 1.63 eV, against a bar of 0.50 and 1.60 for predicting no change"}}, "known_limit": "Against 12 measured cases on GaN and SiC, ten of this method's conduction edges were within about 0.8 eV, as often high as low. MgO's was about 3 eV too low, and that of an oxide of Al and Ti 1.5 eV too high. So a change in the barrier for electrons between insulators was no better than predicting none. Where our DFT code holds a lanthanide's 4f shell in the core, it uses pslibrary's PAW files with an added f projector. That projector was set by agreement with VASP, so a repeat in VASP isn't wholly independent.", "caveats": ["The learned potential treated Nd as La. DFT has Nd with its 4f shell in the core, so the edges leave out any 4f levels.", "By our own rule, a cell is partly crystallised if its cations' strongest Bragg peak is over half a perfect crystal's. Glassy ones have 0.15 to 0.4 of it, and some lie between.", "The hybrid's gaps of these glasses can miss those of real films by about 2 eV either way. Silica's is 9.9 eV against a measured 8.9 (Afanas'ev and Stesmans, 2000), and MgO's barriers on GaN are 2.3 eV for holes and 0.1 for electrons, against a measured 1.2 and 2.8 (Supardan and colleagues, 2019)."], "quench_ps": 13.8, "partly_crystallised": false, "density_g_cm3": 3.196, "optical_permittivity_zz": 2.484, "gap_ev": {"r2scan": 4.734, "hse06": 5.801, "dielectric_dependent_pbe0": 8.04, "dielectric_dependent_pbe0_with_vibrations": 7.588}, "cations": {"Nd": {"anions_around": 5.625, "median_bond_angstrom": 2.415}, "Si": {"anions_around": 4.0, "median_bond_angstrom": 1.627}}, "largest_force_left_ev_angstrom": 0.042, "structure_from_learned_potential": {"lattice_angstrom": [[11.971, 0.0, 0.0], [0.0, 11.971, 0.0], [0.0, 0.0, 11.971]], "sites_fractional": [["O", 0.0136, 0.381, 0.9938], ["O", 0.2291, 0.9983, 0.4199], ["O", 0.8064, 0.8647, 0.2362], ["O", 0.4079, 0.643, 0.3067], ["O", 0.2877, 0.5582, 0.7328], ["O", 0.915, 0.3413, 0.4017], ["O", 0.4925, 0.0807, 0.0705], ["Si", 0.1464, 0.1031, 0.4055], ["O", 0.7034, 0.7372, 0.5938], ["O", 0.9246, 0.9815, 0.0491], ["O", 0.5459, 0.3185, 0.6247], ["O", 0.9222, 0.6895, 0.7212], ["O", 0.4168, 0.2919, 0.1007], ["O", 0.3225, 0.9167, 0.6047], ["Si", 0.2456, 0.5689, 0.0135], ["O", 0.6485, 0.6017, 0.9732], ["Si", 0.3465, 0.9582, 0.4769], ["Si", 0.2761, 0.8133, 0.6746], ["O", 0.1075, 0.5451, 0.5921], ["O", 0.1394, 0.8551, 0.9644], ["O", 0.3227, 0.7864, 0.1644], ["Si", 0.5009, 0.5449, 0.3032], ["Si", 0.2186, 0.1966, 0.1921], ["Si", 0.6395, 0.6397, 0.1051], ["Si", 0.4228, 0.3075, 0.2363], ["O", 0.9386, 0.1825, 0.9752], ["Si", 0.302, 0.6724, 0.2265], ["O", 0.9086, 0.2922, 0.1704], ["O", 0.3986, 0.8672, 0.3996], ["Nd", 0.486, 0.8763, 0.2325], ["Si", 0.1433, 0.337, 0.9892], ["Si", 0.8439, 0.5972, 0.2493], ["O", 0.2869, 0.1161, 0.107], ["O", 0.9043, 0.1181, 0.6661], ["O", 0.5734, 0.5582, 0.1868], ["O", 0.9754, 0.3554, 0.6042], ["Nd", 0.9638, 0.9659, 0.276], ["O", 0.5803, 0.0191, 0.3311], ["O", 0.2483, 0.028, 0.8792], ["O", 0.32, 0.4945, 0.5306], ["Si", 0.5607, 0.0445, 0.4587], ["O", 0.6293, 0.1547, 0.4991], ["Nd", 0.9297, 0.6972, 0.5485], ["O", 0.1714, 0.8653, 0.7478], ["O", 0.8129, 0.4678, 0.2613], ["Nd", 0.0761, 0.1692, 0.6423], ["O", 0.1687, 0.2397, 0.8972], ["O", 0.5026, 0.5768, 0.7972], ["O", 0.8421, 0.5161, 0.5315], ["Si", 0.2698, 0.1584, 0.845], ["Si", 0.2439, 0.5761, 0.6022], ["Si", 0.8486, 0.3403, 0.2839], ["Nd", 0.7809, 0.8437, 0.0346], ["O", 0.7123, 0.5278, 0.7782], ["O", 0.038, 0.0174, 0.8534], ["O", 0.2226, 0.4428, 0.97], ["O", 0.7547, 0.3245, 0.5663], ["Si", 0.796, 0.0638, 0.7204], ["O", 0.0253, 0.4679, 0.7845], ["O", 0.0217, 0.0645, 0.4381], ["Si", 0.15, 0.9383, 0.8608], ["Si", 0.0667, 0.7584, 0.0224], ["O", 0.6883, 0.1166, 0.1513], ["O", 0.6055, 0.7672, 0.0995], ["O", 0.6185, 0.7769, 0.3334], ["O", 0.1751, 0.3485, 0.6655], ["Si", 0.3756, 0.6295, 0.8061], ["Nd", 0.8972, 0.5764, 0.8587], ["O", 0.7766, 0.6384, 0.1375], ["O", 0.5753, 0.5337, 0.4123], ["O", 0.9783, 0.6115, 0.2399], ["O", 0.6452, 0.3269, 0.1259], ["O", 0.7699, 0.9405, 0.6668], ["Si", 0.3956, 0.1695, 0.0441], ["O", 0.4303, 0.4297, 0.2846], ["Nd", 0.3463, 0.3026, 0.5719], ["O", 0.9439, 0.7409, 0.9721], ["Si", 0.932, 0.0528, 0.9352], ["O", 0.3406, 0.6241, 0.9353], ["O", 0.5907, 0.4032, 0.9184], ["Si", 0.6246, 0.0854, 0.0332], ["O", 0.8082, 0.6748, 0.3549], ["O", 0.0154, 0.7983, 0.3643], ["O", 0.7927, 0.8697, 0.4542], ["O", 0.1568, 0.2879, 0.1158], ["O", 0.1324, 0.1244, 0.2672], ["Si", 0.6518, 0.2377, 0.6033], ["O", 0.4272, 0.0707, 0.4909], ["O", 0.6942, 0.1551, 0.7053], ["Si", 0.8689, 0.384, 0.5242], ["O", 0.6439, 0.1939, 0.9527], ["Si", 0.7076, 0.8698, 0.568], ["O", 0.289, 0.5656, 0.1397], ["O", 0.2763, 0.1677, 0.7133], ["O", 0.3698, 0.757, 0.7578], ["O", 0.0594, 0.7951, 0.1557], ["O", 0.7443, 0.2588, 0.3087], ["Si", 0.6669, 0.3209, 0.9923], ["Si", 0.0731, 0.4337, 0.6667], ["Si", 0.7459, 0.8004, 0.3415], ["Si", 0.6484, 0.2265, 0.2209], ["O", 0.5958, 0.9383, 0.5396], ["Nd", 0.6439, 0.5478, 0.5819], ["O", 0.1878, 0.2053, 0.4812], ["O", 0.8001, 0.3555, 0.9796], ["O", 0.6549, 0.9684, 0.9851], ["O", 0.1288, 0.6384, 0.0058], ["O", 0.527, 0.2331, 0.2795], ["O", 0.3817, 0.1925, 0.913], ["Si", 0.6115, 0.5269, 0.8655], ["Si", 0.0629, 0.7159, 0.2695], ["O", 0.1845, 0.6685, 0.2981], ["O", 0.3056, 0.2531, 0.2806], ["Si", 0.9126, 0.3, 0.0339], ["O", 0.8244, 0.0372, 0.8534], ["O", 0.236, 0.7135, 0.5902]]}, "structure_after_r2scan": {"lattice_angstrom": [[12.111, 0.145, -0.286], [0.145, 11.831, -0.182], [-0.286, -0.182, 11.864]], "sites_fractional": [["O", 0.0115, 0.3829, 0.9911], ["O", 0.2491, 0.9991, 0.4037], ["O", 0.8181, 0.878, 0.2627], ["O", 0.4139, 0.6429, 0.3041], ["O", 0.2917, 0.5515, 0.7197], ["O", 0.9108, 0.343, 0.4137], ["O", 0.4917, 0.0612, 0.0364], ["Si", 0.167, 0.1069, 0.3903], ["O", 0.6825, 0.7503, 0.6157], ["O", 0.9191, 0.9782, 0.0621], ["O", 0.5372, 0.3271, 0.6278], ["O", 0.9214, 0.711, 0.7149], ["O", 0.4246, 0.2773, 0.0854], ["O", 0.2953, 0.9203, 0.6088], ["Si", 0.2386, 0.5658, 0.0049], ["O", 0.6484, 0.6062, 0.9792], ["Si", 0.3496, 0.9554, 0.4913], ["Si", 0.2609, 0.8101, 0.6718], ["O", 0.0993, 0.5429, 0.5885], ["O", 0.1337, 0.8433, 0.9674], ["O", 0.3113, 0.7922, 0.1817], ["Si", 0.505, 0.5394, 0.2992], ["Si", 0.2294, 0.191, 0.1771], ["Si", 0.639, 0.6447, 0.1121], ["Si", 0.4319, 0.3006, 0.2223], ["O", 0.9664, 0.1747, 0.0087], ["Si", 0.301, 0.6696, 0.2272], ["O", 0.9201, 0.3115, 0.1777], ["O", 0.4117, 0.8534, 0.4342], ["Nd", 0.4817, 0.8578, 0.2601], ["Si", 0.1391, 0.3354, 0.9808], ["Si", 0.847, 0.5979, 0.2591], ["O", 0.2914, 0.1071, 0.0888], ["O", 0.9116, 0.117, 0.6672], ["O", 0.5771, 0.5602, 0.1875], ["O", 0.9651, 0.3613, 0.6194], ["Nd", 0.9872, 0.9599, 0.2669], ["O", 0.5456, 0.0228, 0.3343], ["O", 0.2302, 0.0173, 0.8727], ["O", 0.302, 0.4813, 0.5151], ["Si", 0.5533, 0.0528, 0.465], ["O", 0.6192, 0.1693, 0.4931], ["Nd", 0.9555, 0.6961, 0.5436], ["O", 0.1543, 0.8487, 0.7463], ["O", 0.8064, 0.4722, 0.2749], ["Nd", 0.0674, 0.1791, 0.6091], ["O", 0.1536, 0.2344, 0.8862], ["O", 0.4978, 0.5801, 0.8043], ["O", 0.8428, 0.5291, 0.5407], ["Si", 0.2473, 0.1462, 0.833], ["Si", 0.2364, 0.5689, 0.5912], ["Si", 0.8505, 0.3431, 0.2881], ["Nd", 0.7784, 0.8455, 0.0633], ["O", 0.7094, 0.5386, 0.78], ["O", 0.0204, 0.9976, 0.8649], ["O", 0.2199, 0.4374, 0.9593], ["O", 0.7435, 0.3432, 0.5641], ["Si", 0.8034, 0.082, 0.7279], ["O", 0.0342, 0.4896, 0.7907], ["O", 0.0443, 0.0712, 0.4253], ["Si", 0.1349, 0.925, 0.8614], ["Si", 0.0586, 0.7528, 0.0242], ["O", 0.6812, 0.1051, 0.1388], ["O", 0.6029, 0.7745, 0.1142], ["O", 0.6368, 0.7828, 0.3486], ["O", 0.1696, 0.3495, 0.6657], ["Si", 0.3701, 0.6291, 0.8029], ["Nd", 0.8927, 0.596, 0.843], ["O", 0.7757, 0.6457, 0.1499], ["O", 0.5778, 0.5272, 0.412], ["O", 0.9797, 0.604, 0.2458], ["O", 0.6542, 0.3241, 0.1164], ["O", 0.7704, 0.9521, 0.6918], ["Si", 0.3954, 0.1559, 0.0233], ["O", 0.4336, 0.4283, 0.2647], ["Nd", 0.3405, 0.3002, 0.583], ["O", 0.9311, 0.7413, 0.9802], ["Si", 0.9314, 0.0538, 0.9505], ["O", 0.3238, 0.6267, 0.927], ["O", 0.6004, 0.4033, 0.9096], ["Si", 0.6224, 0.0733, 0.0124], ["O", 0.826, 0.6805, 0.3682], ["O", 0.0294, 0.7947, 0.3708], ["O", 0.8072, 0.8605, 0.4877], ["O", 0.1665, 0.2886, 0.1072], ["O", 0.1455, 0.1213, 0.2513], ["Si", 0.6463, 0.2529, 0.6011], ["O", 0.4268, 0.0695, 0.517], ["O", 0.7035, 0.1757, 0.701], ["Si", 0.8611, 0.3936, 0.5323], ["O", 0.633, 0.1875, 0.9401], ["Si", 0.7128, 0.8775, 0.5895], ["O", 0.2921, 0.5679, 0.1305], ["O", 0.2443, 0.151, 0.6992], ["O", 0.3599, 0.7563, 0.754], ["O", 0.058, 0.7873, 0.1611], ["O", 0.7577, 0.249, 0.2968], ["Si", 0.6717, 0.3119, 0.9817], ["Si", 0.0705, 0.4389, 0.6744], ["Si", 0.7619, 0.8084, 0.3628], ["Si", 0.6562, 0.2231, 0.2081], ["O", 0.6125, 0.9548, 0.5407], ["Nd", 0.6522, 0.5677, 0.5821], ["O", 0.2026, 0.214, 0.4662], ["O", 0.8048, 0.3333, 0.9744], ["O", 0.6709, 0.959, 0.964], ["O", 0.1174, 0.6298, 0.0049], ["O", 0.5418, 0.2356, 0.27], ["O", 0.3651, 0.1821, 0.8929], ["Si", 0.6123, 0.531, 0.8667], ["Si", 0.0678, 0.7062, 0.2741], ["O", 0.1886, 0.6531, 0.2979], ["O", 0.3214, 0.2435, 0.267], ["Si", 0.9216, 0.2999, 0.0399], ["O", 0.8266, 0.0806, 0.8659], ["O", 0.2236, 0.7082, 0.5807]]}, "run_times": ["r²SCAN and HSE06 on the channel's crystal in our DFT code (8 atoms): 8 s on 16 vCPUs (Intel Xeon).", "melt, quench and vibrations of the glass with PET-MAD, 6 runs (116 atoms): 2,160 to 2,812 s each on 4 vCPUs (AMD EPYC).", "r²SCAN relaxation of the glass in our DFT code, 6 runs (116 atoms): 204 to 504 s each on 16 vCPUs (AMD EPYC, Intel Xeon).", "levels of the glass in our DFT code, once with HSE06 and twice with dielectric-dependent PBE0, 6 runs (116 atoms): 212 to 333 s each on 16 vCPUs (AMD EPYC).", "melt and quench of the insulator on the channel with PET-MAD, 10 runs (296 atoms): 753 to 2,595 s each on 16 vCPUs (AMD EPYC, Intel Xeon).", "r²SCAN relaxation of the stack in our DFT code, 10 runs (392 atoms): 276 to 676 s each on 16 vCPUs (AMD EPYC, Intel Xeon)."]}